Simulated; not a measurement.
{"property": "XPS core-level shifts at a defect", "host": "wurtzite AlN", "formula": "AlN", "space_group": "P6_3mc", "defect": "Ca on a site of Al next to Ti on a site of Al", "symbol": "Ca_Al–Ti_Al(0)", "charge": 0, "series": ["Core-level shifts of Ca in wurtzite AlN", "Core-level shifts of Ti in wurtzite AlN", "Core-level shifts of the host's atoms around a guest on a site of Al next to Ti on a site of Al in wurtzite AlN"], "method": "Every value is calculated by DFT, and not measured, in the plane-wave PAW program VASP 6.6.1. The cell has 160 sites, on a lattice from r²SCAN in our DFT code, with one mean-value k-point, a cutoff of 410 eV and the PAW files Al_GW, Ca_sv, N and Ti_sv. The start is the lowest state of this charge in an earlier search of many sites, shapes and spins, in r²SCAN and HSE06. Its relaxation is in the meta-GGA r²SCAN, as a closed shell. That state's bonds, charges and core levels are used to choose at most three atoms, within 5.5 Å of the defect. On that structure, r²SCAN, the screened hybrid HSE06 and the GGA PBEsol give each one's binding energy as the difference of two total energies (ΔSCF), without and with a whole core hole. Its electron leaves the cell, the valence electrons relax, and the atoms and the other core electrons are held. The hole has no spin, and there is no spin–orbit coupling. Such an energy holds a constant of the PAW file, so only its shift is given, from a reference in the same supercell. Our own code aligns each cell with the perfect one by its far atoms' core levels, and takes out the potential of a charged defect's images, as Kumagai and Oba's point charges (Phys. Rev. B 89, 195205) in the crystal's calculated static permittivity. Bader charges are from critic2, with the smooth valence density summed in the whole density's basins, so they can differ from all-electron ones. The warm-ups start from neutral atoms' density, which in a charged cell draws a harmless warning from VASP's mixer (BRMIX).", "definitions": "A positive shift is to a higher binding energy. It's that between two peaks of one sample, with one Fermi level, in the limit of few defects. A defect that moves the Fermi level also moves all the peaks together, which isn't counted. A charged defect's own potential is counted, with no screening by free carriers or by a nearby defect of the other sign. The initial-state part is from the Kohn–Sham core level in the ground state, and the screening part is the rest, which is negative where the electrons screen the hole better than at the reference. The final state is the one that an SCF with a closed shell reached, and there are no satellites, widths or intensities. Few atoms lie beside a dilute defect, so a shift doesn't show that its peak could be seen. A small v is a vacancy.", "lab_check": "This method missed its lab check, whose mark was a mean miss of 25%. On 36 shifts of a host's atom with one or two known bonds changed, r²SCAN's mean miss was 0.63 eV, or 56% of the measured shifts' mean size (59% in HSE06 and 52% in PBEsol). Of the 34 that were measured at 0.3 eV or more, it gave 33 the right sign and 1 almost no shift, but it gave the smaller shift of Si–H in silicon the wrong sign. All are lines of O, C, Si, Ge or As, so no metal's line was checked, and none was measured at a lone defect in a bulk crystal. They are of the same bond at a surface, at an interface or in a film, where its strain, screening and charge differ. Our shift was too large in 13 of the 14 where our defect was charged (mostly O–H), and too small in 15 of the 22 where it was neutral. On 6 shifts between two forms of a guest, mostly in heavily doped or implanted samples, r²SCAN's mean miss was 2.55 eV (89%), with every sign right. Most of that miss is from two shifts in SiO₂ between forms of opposite charge, which it made about 2.5 times too large.", "known_error": "In our tests in r²SCAN, a cell about twice as large moved 35 shifts at 16 charged defects by a mean 0.02 eV (1.5% of their mean size) and at most 0.08, and 12 shifts at 6 neutral ones by a mean 0.04 eV (6%) and at most 0.15, at a deep defect in silicon. A cutoff of 600 eV with harder PAW files for the light elements moved 20 shifts by a mean 0.01 eV (0.7%). Like atoms' core levels in the perfect cells differ by up to 0.04 eV, and mostly by under 0.01, so a shift of under 0.1 eV means little. Searching 61 defects again, with three times the random moves, found a lower state at 7 of their 183 stable charges (4%).", "lines": [{"line": "Ca 2p", "atom": "Ca1", "which": "the defect's own Ca", "neighbours_in_r²SCAN": "4 N at 2.19 to 2.23 Å", "Bader_charge_in_r²SCAN_e": 1.4, "against": "the line of Ca_Al(-1) in the same crystal", "shift_eV": {"r²SCAN": 0.69, "HSE06": 0.69, "PBEsol": 0.67}, "agreement_between_methods": "The three methods agree on the sign. They span 0.02 eV, or 3% of their mean size.", "parts_in_r²SCAN_eV": {"initial_state": 0.72, "screening": -0.03}, "alignment_and_images_included_in_r²SCAN_eV": 0.44, "reference_sites_in_r²SCAN": [{"neighbours": "4 N at 2.19 to 2.25 Å", "Bader_charge_e": 1.39}]}, {"line": "Ti 2p", "atom": "Ti2", "which": "the defect's own Ti", "neighbours_in_r²SCAN": "4 N at 1.85 to 1.96 Å", "Bader_charge_in_r²SCAN_e": 1.97, "against": "the line of Ti_Al(+1) in the same crystal", "shift_eV": {"r²SCAN": -0.77, "HSE06": -0.77, "PBEsol": -0.74}, "agreement_between_methods": "The three methods agree on the sign. They span 0.03 eV, or 4% of their mean size.", "parts_in_r²SCAN_eV": {"initial_state": -0.79, "screening": 0.02}, "alignment_and_images_included_in_r²SCAN_eV": -0.39, "reference_sites_in_r²SCAN": [{"neighbours": "4 N at 1.92 to 1.93 Å", "Bader_charge_e": 2.0}]}, {"line": "N 1s", "atom": "N3", "which": "the N whose bonds the defect changes most, or one of several such, which is on or near a site of its own, 1.9 Å from the nearest part of the defect", "neighbours_in_r²SCAN": "1 Ti at 1.85 Å, 2 Al at 1.87 Å and 1 Ca at 2.23 Å", "Bader_charge_in_r²SCAN_e": -1.96, "against": "the line of N in the perfect crystal", "shift_eV": {"r²SCAN": -0.29, "HSE06": -0.26, "PBEsol": -0.24}, "agreement_between_methods": "The three methods agree on the sign. They span 0.05 eV, or 19% of their mean size.", "parts_in_r²SCAN_eV": {"initial_state": 0.11, "screening": -0.4}, "alignment_and_images_included_in_r²SCAN_eV": 0.05, "reference_sites_in_r²SCAN": [{"neighbours": "4 Al at 1.89 to 1.90 Å", "Bader_charge_e": -2.4}]}], "structure_in_r²SCAN": {"shape": "One Ca lies on a 4-fold site of Al, with 4 N at 2.19 to 2.23 Å. One Ti lies on a 4-fold site of Al, with 4 N at 1.85 to 1.96 Å. Those two atoms are 3.16 Å apart.", "largest_force_eV_per_Å": 0.02, "triplet_above_the_closed_shell_at_this_structure_and_k_point_eV": 3.99, "nearest_and_most_shifted_atoms": {"columns": "atom, x, y and z (Å from the defect's middle), Bader charge (e), and initial-state shift (eV; Al 2p, Ca 2p, N 1s and Ti 2p) from its own site in the perfect crystal, or for one of the defect's own atoms from its reference", "rows": ["Ca1 0.800 0.466 1.283 +1.40 +0.72", "Ti2 -0.800 -0.466 -1.283 +1.97 -0.79", "N3 -1.023 -0.596 0.549 -1.96 +0.11", "N4 -2.375 0.500 -1.819 -2.14 +0.51", "N5 -0.752 -2.316 -1.818 -2.15 +0.51", "N6 0.853 0.492 -1.724 -2.17 +0.64", "N7 2.609 -0.580 0.624 -2.31 -0.99", "N8 0.809 2.558 0.624 -2.31 -0.99", "N9 0.806 0.464 3.513 -2.32 -0.78", "N10 -0.739 -0.431 -4.213 -2.40 +0.41", "Al11 -0.744 -2.261 -3.724 +2.40 +0.21", "Al12 -2.327 0.478 -3.725 +2.40 +0.21", "Al13 0.832 0.479 -3.668 +2.40 +0.35", "Al14 -3.901 -0.440 -1.175 +2.40 +0.19", "Al15 -2.334 -3.162 -1.170 +2.40 +0.19", "Al16 0.820 2.354 -1.193 +2.40 -0.14"]}, "references": {"Ca_Al(-1)": "One Ca lies on a 4-fold site of Al, with 4 N at 2.19 to 2.25 Å.", "Ti_Al(+1)": "One Ti lies on a 4-fold site of Al, with 4 N at 1.92 to 1.93 Å."}, "primitive_cell_Å": ["3.1071 0.0000 0.0000", "-1.5536 2.6908 0.0000", "0.0000 0.0000 4.9789"], "supercell_matrix": [[-4, 0, 0], [1, -2, 2], [2, 5, 0]], "nearest_image_Å": 12.4}, "run_times": ["r²SCAN relaxation in VASP, with core levels and a triplet's single point, 3 runs (160 atoms): 443 to 696 s each on 16 vCPUs (AMD EPYC, Intel Xeon).", "r²SCAN relaxation of the perfect cell in VASP, with core levels (160 atoms): 205 s on 16 vCPUs (AMD EPYC).", "r²SCAN single point in VASP, and its Bader charges in critic2, 4 runs (160 atoms): 173 to 245 s each on 16 vCPUs (AMD EPYC).", "r²SCAN single points without a core hole and with each, in VASP, from a semilocal warm-up, 4 runs (160 atoms): 313 to 1,156 s each on 16 vCPUs (AMD EPYC).", "HSE06 single point without a core hole, in VASP, from a semilocal warm-up, 4 runs (160 atoms): 538 to 627 s each on 16 vCPUs (AMD EPYC, Intel Xeon).", "HSE06 single point with a core hole, in VASP, from a semilocal warm-up, 6 runs (160 atoms): 400 to 2,057 s each on 16 vCPUs (AMD EPYC, Intel Xeon).", "PBEsol single points without a core hole and with each, in VASP, from a semilocal warm-up, 4 runs (160 atoms): 100 to 822 s each on 16 vCPUs (AMD EPYC, Intel Xeon).", "PBEsol single point without a core hole, in VASP, from a semilocal warm-up (160 atoms): 59 s on 16 vCPUs (Intel Xeon)."]}